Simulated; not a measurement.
{"reaction": "[MoO(OH)₃(H₂O)] + NH₃ ⇌ [MoO(NH₃)(OH)₃(H₂O)]", "what": "Exchange of hydroxide, oxide or water for NH₃, to give Mo(V) with 1 × ammonia, at a net charge of 0", "ligand": {"name": "ammonia", "as_a_neutral_molecule": "NH₃", "SMILES_without_its_movable_protons,_and_with_its_donors_numbered": "[NH3:1]"}, "about": "An equilibrium in water at 25 °C and infinite dilution, of the sort that decides what wet etches, cleans and polishes dissolve and keep in solution. A complex here has one central atom, and is given in its lowest form found, with whatever number of bound waters that has. Ions and ligands are crossed to fill series, so many of these species would really precipitate, polymerise or react further, or form too slowly to be seen, and none of that is considered.", "series": ["Exchange of hydroxide, oxide or water for NH₃, to give M(V) with 1 × ammonia, at a net charge of 0", "Exchange of hydroxide, oxide or water for L, with a charge of 0, to give Mo(V) with 1 × L, at a net charge of 0", "Exchange of hydroxide, oxide or water for NH₃, to give Mo(V) with n × ammonia, at a net charge of 0", "Exchange of hydroxide, oxide or water for NH₃, to give Mo(V) with 1 × ammonia, at a net charge of q"], "method": {"solvent": "There are two models of the water, both inside a continuum. The fuller one gives each solute 12 explicit outer waters, beyond any that are bound to its centre. The other has no outer waters. The continuum has no hydrogen bonds, and hydrates small or highly charged ions too weakly, so without outer waters a reaction that neutralises charge is often too favourable by many powers of ten.", "structures": "The learned potential OrbMol-v2, with a cheap continuum and corrections from DFT, searched the number of bound waters, the donors, the protons' places, the shape and the conformation. The lowest forms were then relaxed in B3LYP-D4 by PySCF, in C-PCM water with SMD's radii, with def2-SVP on H to F, def2-TZVP on heavier atoms (less the main groups' f functions), and diffuse functions on N, chalcogens and halogens. They were ranked by their free energy in ωB97M-V, the main method, less 8 kJ/mol for each bound water, which is our estimate of its gain from outer waters. The lowest was given outer waters, as were any close second and any likely form with one or two more bound waters, which may last only among outer ones. The lowest of those was then taken, by that method and the potential's vibrations, or by DFT's own where those were in doubt. It's used in every method. The model with no outer waters uses the form from which that cluster was begun, which needn't be its own lowest. Except under its clusters, a species is described below as it is with no outer waters.", "outer_waters": "The learned potential searched about 250 arrangements of the outer waters on that form, and B3LYP-D4 relaxed the whole of the likeliest cluster in which the solute keeps its protons and ligands. Its vibrations are from one-sided differences of DFT's forces, less the potential's estimate of their anharmonic error. A solute X has the chemical potential of X(H₂O)₁₂, less that of (H₂O)₁₂ at a twelfth of the liquid's concentration. One minimum so stands for the liquid's many arrangements. Bound waters may come off as it relaxes, which leaves more than 12 outer ones, and those further ones are subtracted at water's own chemical potential. The solute's conformation isn't searched again among the waters, so it may keep an inner hydrogen bond that they would really open. A free ligand, or an ion with only water's ligands, usually has the mean of two or three independent searches. Any CCSD(T) value with outer waters is ωB97M-V's, plus what CCSD(T) changes in the reaction without them, in which each proton is for this counted as H₃O⁺ less H₂O. There is none if a species has another form among the waters.", "free_energies": "All methods share the terms for nuclear motion: a rigid rotor with B3LYP-D4's unscaled harmonic vibrations, from differences of its forces, with Grimme's free-rotor entropy for modes under about 100 cm⁻¹. Small imaginary wavenumbers, which waters' nearly free turns often give, count as real. The terms include the spin's multiplicity and the symmetry number, which for a complex and its clusters is that of its donors on the nearest ideal polyhedron, halved if it's chiral and its ligand isn't. A linear complex has the whole molecule's, if that is larger. Other forms, conformers and orbital degeneracy aren't counted. Solutes are at 1 mol/L, and water is the pure liquid.", "stand_ins": "So it searched again, with a closed-shell element standing in for the centre, for the outer waters of [MoO(OH)₃(H₂O)], and for the outer waters of [MoO(NH₃)(OH)₃(H₂O)]. DFT relaxed both results with the real element, and the second was taken if it was clearly lower or a new form.", "energies": "Final energies are single points by PySCF, in the def2-TZVPD basis with density fitting, in SMD's continuum of water at 25 °C, with SMD18's radii for Br and I and at least 2 Å for each metal. Elements past Kr have def2's scalar-relativistic core potentials, and there is no other relativity, no spin–orbit coupling and no counterpoise correction. The second continuum is C-PCM, with 1.2 times the van der Waals radii (1.32 Å for H, and at least 2.4 Å for metals) and no surface tensions. The values in a vacuum are on the same structures. There most ions with two or more negative charges don't bind their last electrons, which only the basis holds in. Open shells are unrestricted. Several fillings of the centre's open shell were tried where its levels lie close.", "water": "With outer waters, a water molecule's chemical potential is the step from (H₂O)₁₂ to (H₂O)₁₃, by the means of about 16 searches of each. Without them, it's that of one molecule in the continuum, at 55.34 mol/L.", "properties": "Charges, spins and Wiberg's bond orders are of ωB97M-V's orbitals in SMD, in intrinsic atomic orbitals that are built on the free atoms' Hartree–Fock orbitals. The frontier levels are that calculation's too, where the lowest empty one is often a diffuse state, and the dipole is about the centre of mass.", "tests": "Of 464 species that were searched again with twice the starts, 13 came out over 14 kJ/mol lower with outer waters, which is 2.5 powers of ten in a constant, and 13 as much higher. The largest fall was 25 kJ/mol. Of 925 searches of outer waters on ions that had several, 1 ended over 25 kJ/mol above their middle one, or the lower of two. Such a stray is left out, but wouldn't be noticed in a complex with a ligand, which nearly always has only one. In 189 reactions with no outer waters, ωB97M-V/def2-QZVPPD was 2.9 kJ/mol from the main method on average (4.2% of their free energies' mean size). In 189 reactions with no outer waters, ωB97M-V by Psi4 was 0.9 kJ/mol from the main method on average (1.3% of their free energies' mean size).", "runs": "The runs below include those on rival forms, whose warnings needn't apply to the forms that are used."}, "results": [{"model": "with 12 outer waters", "equation": "[MoO(OH)₃(H₂O)] + NH₃ ⇌ [MoO(NH₃)(OH)₃(H₂O)]", "known_error": "We found too few measured constants of this sort to check it. As a rough guide, this is the check of our binding constants. Against 553 binding constants that were measured, or follow from measured constants, ωB97M-V's values with 12 outer waters were 2.5 powers of ten off on average (50% of their mean size), with a mean error of +1.8.", "scatter": "Independent searches of one solute's outer waters scatter by about 6 kJ/mol, which here is a standard deviation of about 1.4 in the value.", "log₁₀ K of exchange": {"ωB97M-V": 4.1, "PBE0-D3(BJ)": 2.5, "r²SCAN-D4": 2.6}, "agreement": "The 3 methods agree in sign, and span 1.6, or 39% of ωB97M-V's value. They share the structures and the model of the water, whose errors aren't in that spread."}, {"model": "with no outer waters", "equation": "[MoO(OH)₃(H₂O)] + NH₃ ⇌ [MoO(NH₃)(OH)₃(H₂O)]", "known_error": "We found too few measured constants of this sort to check it. As a rough guide, this is the check of our binding constants. Against 553 binding constants that were measured, or follow from measured constants, ωB97M-V's values with no outer waters were 9.3 powers of ten off on average (185% of their mean size), with a mean error of +9.3.", "log₁₀ K of exchange": {"ωB97M-V": 3.9, "PBE0-D3(BJ)": 3.6, "r²SCAN-D4": 3.7, "LC-ωPBE-D3(BJ)": 4.2}, "agreement": "The 4 methods agree in sign, and span 0.6, or 15% of ωB97M-V's value. They share the structures and the model of the water, whose errors aren't in that spread.", "in_another_continuum": {"ωB97M-V in C-PCM": 4.4}}], "free_energy's_parts_kJ_per_mol": {"ωB97M-V energy in a vacuum": -28.0, "ωB97M-V SMD solvation": -31.4, "B3LYP-D4 nuclear motion, with spin and symmetry": 37.4, "total with no outer waters": -22.0, "ωB97M-V change to the model with outer waters": -1.2, "total with 12 outer waters": -23.2}, "species": [{"species": "[MoO(OH)₃(H₂O)]", "spin": "doublet", "spins_tried": ["doublet"], "ωB97M-V_⟨S²⟩": 0.755, "coordination_number": 5, "shape": "distorted trigonal bipyramidal", "opposite_each_other": ["H₂O and OH"], "bonds_to_the_centre": [{"donor": "O", "B3LYP-D4_lengths_Å": [1.694], "ωB97M-V_bond_orders": [1.79]}, {"donor": "OH", "B3LYP-D4_lengths_Å": [1.934, 1.94, 1.941], "ωB97M-V_bond_orders": [0.76, 0.72, 0.72]}, {"donor": "H₂O", "B3LYP-D4_lengths_Å": [2.186], "ωB97M-V_bond_orders": [0.29]}], "ωB97M-V_charges_e": {"Mo": 1.84, "OH, on average": -0.47, "O": -0.63, "H₂O": 0.2}, "ωB97M-V_spin_on_the_centre": 0.99, "most_positive_proton": {"on": "O", "ωB97M-V_charge_e": 0.447, "B3LYP-D4_bond_length_Å": 0.973}, "ωB97M-V_levels_eV": {"highest filled": -9.042, "lowest empty": 0.038}, "ωB97M-V_dipole_D": 5.9, "ωB97M-V_SMD_solvation_energy_kJ_per_mol": -112.2, "B3LYP-D4_zero_point_energy_kJ_per_mol": 178.0, "symmetry_number": 1, "searched": {"relaxations by the learned potential": 264, "constitutions ranked by DFT": 15, "forms that DFT began to relax": 6}, "other_forms": [{"form": "[MoO(OH)₃(H₂O)₂]", "spin": "doublet", "shape": "octahedral", "donors": {"O": 1, "OH": 3, "H₂O": 2}, "free_energy_above_it_with_no_outer_waters_kJ_per_mol": {"ωB97M-V": 12.3, "PBE0-D3(BJ)": 17.5, "r²SCAN-D4": 11.6, "LC-ωPBE-D3(BJ)": 15.5}}], "forms_compared_with_outer_waters": {"about": "Each is from its own search, and as DFT left it. Their free energies are by ωB97M-V and the learned potential's vibrations, and are unsure by about 10 kJ/mol. ", "forms": [{"form": "[MoO(OH)₃(H₂O)]", "spin": "doublet", "shape": "trigonal bipyramidal", "donors": {"OH": 3, "O": 1, "H₂O": 1}, "free_energy_kJ_per_mol": 0}, {"form": "[MoO(OH)₃(H₂O)₂]", "spin": "doublet", "shape": "octahedral", "donors": {"O": 1, "OH": 3, "H₂O": 2}, "free_energy_kJ_per_mol": 7}]}, "its_clusters_with_outer_waters": [{"hydrogen_bonds_given_to_the_outer_waters": 5, "hydrogen_bonds_taken_from_them": 6, "ωB97M-V_charge_on_them_e": 0.0, "B3LYP-D4_bonds_to_the_centre_Å": {"O": [1.686], "OH": [1.956, 1.964, 1.967], "H₂O": [2.107]}, "ωB97M-V_chemical_potential_less_that_with_no_outer_waters_kJ_per_mol": -11.5}, {"hydrogen_bonds_given_to_the_outer_waters": 5, "hydrogen_bonds_taken_from_them": 5, "ωB97M-V_charge_on_them_e": 0.06, "B3LYP-D4_bonds_to_the_centre_Å": {"O": [1.688], "OH": [1.952, 1.966, 1.971], "H₂O": [2.087]}, "ωB97M-V_chemical_potential_less_that_with_no_outer_waters_kJ_per_mol": -6.6}]}, {"species": "NH₃", "spin": "singlet", "most_positive_proton": {"on": "N", "ωB97M-V_charge_e": 0.304, "B3LYP-D4_bond_length_Å": 1.023}, "ωB97M-V_most_negative_donor's_charge_e": -0.91, "ωB97M-V_levels_eV": {"highest filled": -10.225, "lowest empty": 1.528}, "ωB97M-V_dipole_D": 2.06, "ωB97M-V_SMD_solvation_energy_kJ_per_mol": -13.8, "B3LYP-D4_zero_point_energy_kJ_per_mol": 88.7, "symmetry_number": 3, "searched": {"relaxations by the learned potential": 88, "constitutions ranked by DFT": 1, "forms that DFT began to relax": 1}, "its_clusters_with_outer_waters": [{"hydrogen_bonds_given_to_the_outer_waters": 0, "hydrogen_bonds_taken_from_them": 1, "ωB97M-V_charge_on_them_e": -0.11, "ωB97M-V_chemical_potential_less_that_with_no_outer_waters_kJ_per_mol": 13.4}, {"hydrogen_bonds_given_to_the_outer_waters": 0, "hydrogen_bonds_taken_from_them": 1, "ωB97M-V_charge_on_them_e": -0.12, "ωB97M-V_chemical_potential_less_that_with_no_outer_waters_kJ_per_mol": 7.4}, {"hydrogen_bonds_given_to_the_outer_waters": 1, "hydrogen_bonds_taken_from_them": 1, "ωB97M-V_charge_on_them_e": -0.1, "ωB97M-V_chemical_potential_less_that_with_no_outer_waters_kJ_per_mol": 12.0}]}, {"species": "[MoO(NH₃)(OH)₃(H₂O)]", "spin": "doublet", "spins_tried": ["doublet"], "ωB97M-V_⟨S²⟩": 0.756, "coordination_number": 6, "shape": "distorted octahedral", "opposite_each_other": ["H₂O and O", "NH₃ and OH", "OH and OH"], "bonds_to_the_centre": [{"donor": "NH₃", "B3LYP-D4_lengths_Å": [2.235], "ωB97M-V_bond_orders": [0.35]}, {"donor": "O", "B3LYP-D4_lengths_Å": [1.693], "ωB97M-V_bond_orders": [1.82]}, {"donor": "OH", "B3LYP-D4_lengths_Å": [1.957, 1.974, 1.979], "ωB97M-V_bond_orders": [0.71, 0.66, 0.65]}, {"donor": "H₂O", "B3LYP-D4_lengths_Å": [2.486], "ωB97M-V_bond_orders": [0.14]}], "ωB97M-V_charges_e": {"Mo": 1.78, "NH₃": 0.25, "O": -0.61, "OH, on average": -0.5, "H₂O": 0.09}, "ωB97M-V_spin_on_the_centre": 0.99, "most_positive_proton": {"on": "O", "ωB97M-V_charge_e": 0.423, "B3LYP-D4_bond_length_Å": 0.97}, "ωB97M-V_levels_eV": {"highest filled": -8.792, "lowest empty": 0.265}, "ωB97M-V_dipole_D": 12.5, "ωB97M-V_SMD_solvation_energy_kJ_per_mol": -157.4, "B3LYP-D4_zero_point_energy_kJ_per_mol": 275.0, "symmetry_number": 1, "searched": {"relaxations by the learned potential": 132, "constitutions ranked by DFT": 6, "forms that DFT began to relax": 7}, "other_forms": [{"form": "[MoO(NH₃)(OH)₃]", "spin": "doublet", "shape": "trigonal bipyramidal", "donors": {"NH₃": 1, "O": 1, "OH": 3}, "free_energy_above_it_with_no_outer_waters_kJ_per_mol": {"ωB97M-V": -4.8, "PBE0-D3(BJ)": -10.1, "r²SCAN-D4": -4.3, "LC-ωPBE-D3(BJ)": -7.7}}], "B3LYP-D4_harmonic_wavenumbers_cm⁻¹": "14 113 138 158 169 173 200 220 225 232 239 263 276 284 342 378 411 518 534 539 594 648 653 738 760 782 960 1248 1565 1576 1579 3442 3547 3553 3757 3759 3766 3779 3840", "B3LYP-D4_atoms_Å": "Mo 0.000 0.000 0.000; N 1.553 -0.230 -1.591; H 1.165 -0.565 -2.478; H 2.274 -0.903 -1.314; H 2.030 0.653 -1.793; O 0.773 1.314 0.737; O -1.212 0.833 -1.324; O 0.841 -1.580 0.832; O -1.592 -0.374 1.074; O -0.805 -1.915 -1.365; H 0.294 -2.035 1.492; H -2.390 0.088 0.767; H -0.845 1.037 -2.199; H -0.209 -2.679 -1.413; H -1.051 -1.717 -2.283", "forms_compared_with_outer_waters": {"about": "Each is from its own search, and as DFT left it. Their free energies are by ωB97M-V and the learned potential's vibrations, and are unsure by about 10 kJ/mol. ", "forms": [{"form": "[MoO(NH₃)(OH)₃(H₂O)]", "spin": "doublet", "shape": "octahedral", "donors": {"NH₃": 1, "O": 1, "OH": 3, "H₂O": 1}, "free_energy_kJ_per_mol": 0}, {"form": "[MoO(NH₃)(OH)₃]", "spin": "doublet", "shape": "square pyramidal", "donors": {"NH₃": 1, "O": 1, "OH": 3}, "free_energy_kJ_per_mol": 16}]}, "its_clusters_with_outer_waters": [{"hydrogen_bonds_given_to_the_outer_waters": 6, "hydrogen_bonds_taken_from_them": 5, "ωB97M-V_charge_on_them_e": -0.09, "B3LYP-D4_bonds_to_the_centre_Å": {"NH₃": [2.21], "O": [1.687], "OH": [1.969, 1.985, 2.033], "H₂O": [2.37]}, "ωB97M-V_chemical_potential_less_that_with_no_outer_waters_kJ_per_mol": 0.7}], "the_first_cluster's_B3LYP-D4_atoms_Å": "Mo 0.000 0.000 0.000; N 1.663 0.091 -1.453; H 1.375 0.472 -2.361; H 2.048 -0.840 -1.628; H 2.436 0.672 -1.090; O 0.560 1.283 0.941; O -1.158 0.857 -1.342; O 1.010 -1.459 0.993; O -1.663 -0.634 0.878; O -0.252 -1.891 -1.407; H 1.045 -2.315 0.540; H -2.487 -0.346 0.439; H -0.796 0.990 -2.248; H -0.908 -2.573 -1.120; H -0.485 -1.719 -2.350; O -2.491 -3.050 1.780; H -2.106 -2.175 1.508; H -1.795 -3.485 2.332; O 3.498 -0.621 1.667; H 4.109 -1.363 1.540; H 2.606 -0.973 1.407; O -2.179 -3.741 -0.812; H -1.965 -4.676 -0.946; H -2.353 -3.630 0.160; O 3.885 1.486 -0.045; H 4.743 1.390 -0.483; H 3.834 0.726 0.588; O -3.824 -1.994 3.975; H -4.710 -1.684 3.735; H -3.477 -2.433 3.161; O -1.801 -0.056 3.585; H -1.762 -0.154 2.605; H -2.543 -0.647 3.841; O 0.504 -1.647 3.664; H 0.724 -1.575 2.701; H -0.293 -1.075 3.759; O -3.669 0.120 -1.086; H -2.774 0.513 -1.297; H -4.302 0.852 -1.113; O -3.551 -2.136 -2.669; H -3.703 -1.317 -2.140; H -3.166 -2.768 -2.022; O -1.248 -1.555 -3.964; H -1.055 -2.247 -4.614; H -2.151 -1.763 -3.596; O -0.066 0.899 -3.890; H -0.523 0.047 -4.084; H -0.408 1.537 -4.535; O -0.619 -4.112 3.491; H 0.041 -4.703 3.097; H -0.147 -3.246 3.620"}], "run_times": ["a search by a learned potential (OrbMol-v2, with a cheap continuum), with single points by B3LYP-D4 in C-PCM water in PySCF, 3 runs (3 to 14 atoms): 18 to 127 s each on 8 vCPUs (AMD EPYC, Intel Xeon).", "relaxation of the likeliest forms by B3LYP-D4 in C-PCM water, in PySCF, 2 runs (14 to 15 atoms): 350 to 441 s each on 8 vCPUs (AMD EPYC).", "a search by a learned potential (OrbMol-v2, with a cheap continuum), with single points and forces by B3LYP-D4 in C-PCM water in PySCF, 2 runs (14 to 15 atoms): 172 to 196 s each on 8 vCPUs (AMD EPYC).", "relaxation of the likeliest forms by B3LYP-D4 in C-PCM water, in PySCF, 2 runs (3 to 4 atoms): 17 to 23 s each on 4 vCPUs (AMD EPYC).", "vibrations by B3LYP-D4 in C-PCM water, in PySCF, 3 runs (3 to 11 atoms): 5 to 342 s each on 4 vCPUs (AMD EPYC).", "def2-TZVPD single points in PySCF, in four functionals in SMD water, and in ωB97M-V also in C-PCM and a vacuum, 10 runs (3 to 15 atoms): 11 to 429 s each on 4 vCPUs (AMD EPYC, Intel Xeon).", "vibrations by B3LYP-D4 in C-PCM water, in PySCF, 3 runs (12 to 15 atoms): 200 to 276 s each on 16 vCPUs (AMD EPYC, Intel Xeon).", "a search of outer waters by a learned potential (OrbMol-v2, with a cheap continuum), 9 runs (40 to 51 atoms): 514 to 1,144 s each on 32 vCPUs (AMD EPYC, Intel Xeon).", "relaxation with outer waters by B3LYP-D4 in C-PCM water, in PySCF, 15 runs (40 to 51 atoms): 252 to 1,419 s each on 16 vCPUs (AMD EPYC, Intel Xeon).", "a search of outer waters by a learned potential (OrbMol-v2, with a cheap continuum), with a closed-shell stand-in for the centre, 6 runs (47 to 51 atoms): 567 to 1,390 s each on 32 vCPUs (AMD EPYC, Intel Xeon).", "def2-TZVPD single points in PySCF, in three functionals in SMD water, 6 runs (47 to 51 atoms): 936 to 1,673 s each on 16 vCPUs (AMD EPYC, Intel Xeon).", "vibrations with outer waters by B3LYP-D4 in C-PCM water, in PySCF, 10 runs (40 to 51 atoms): 763 to 1,770 s each on 32 vCPUs (AMD EPYC, Intel Xeon).", "def2-TZVPD single points in PySCF, in three functionals in SMD water, 3 runs (40 atoms): 663 to 699 s each on 8 vCPUs (AMD EPYC)."]}